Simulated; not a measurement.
{"material": "amorphous Si₀.₆B₀.₄O₁.₈ on GaN", "family": "amorphous insulators on GaN and silicon carbide", "design": {"channel": "GaN", "host": "Si", "guest": "B", "share": 0.4, "nitrogen": 0}, "what": "one periodic stack of amorphous Si₀.₆B₀.₄O₁.₈ and GaN(0001), with two interfaces", "formula": "Ga120B18H18N120O90Si27", "method": "Quenched from the melt with the learned potential PET-MAD, and partly relaxed in r²SCAN with the channel's inner planes held. The barriers use this stack's line-up, HSE06 edges for the channel, and dielectric-dependent PBE0 edges for the vibrating glass. The channel is two mirrored halves, whose backs are capped with hydrogen and face each other across a gap.", "check_against_measurements": {"summary": "Barriers for holes were compared with 18 photoemission values from three groups, mostly of simple oxides on GaN. A change of insulator within one group's values was 0.63 eV off, against 1.03 eV for predicting no change, but among the metal oxides alone it was hardly better than predicting no change. Barriers for electrons failed the same check (1.6 eV off, no better than no change), and oxynitrides, the interface's own dipole and the other properties are unchecked.", "properties": {"barrier for holes": {"bar": "missed, with an error in a change of 0.63 eV, where 0.5 was allowed and predicting no change gives 1.03", "least_change_taken_as_resolved": "0.65 eV"}}, "failed": {"barrier for electrons": "an error in a change of 1.63 eV, against a bar of 0.50 and 1.60 for predicting no change"}}, "known_limit": "Against 12 measured cases on GaN and SiC, ten of this method's conduction edges were within about 0.8 eV, as often high as low. MgO's was about 3 eV too low, and that of an oxide of Al and Ti 1.5 eV too high. So a change in the barrier for electrons between insulators was no better than predicting none.", "caveats": ["By our own rule, a cell is partly crystallised if its cations' strongest Bragg peak is over half a perfect crystal's. Glassy ones have 0.15 to 0.4 of it, and some lie between.", "The hybrid's gaps of these glasses can miss those of real films by about 2 eV either way. Silica's is 9.9 eV against a measured 8.9 (Afanas'ev and Stesmans, 2000), and MgO's barriers on GaN are 2.3 eV for holes and 0.1 for electrons, against a measured 1.2 and 2.8 (Supardan and colleagues, 2019)."], "against_photoemission": "This very pair wasn't compared. In the check's SiO₂ on GaN, the barrier for holes is within 0.1 eV of the median of 2 series of measurements (whose values span 1.2 eV). This design may miss by another amount.", "quench_ps": 13.8, "partly_crystallised": false, "strongest_bragg_peak_of_the_cations": 0.176, "barriers_ev": {"electrons": 5.966, "holes": 1.274}, "r2scan_gap_at_one_k_point_ev": 0.035, "largest_force_left_ev_angstrom": 0.929, "structure_from_learned_potential": {"lattice_angstrom": [[9.567, 5.524, 0.0], [-9.567, 5.524, 0.0], [0.0, 0.0, 48.781]], "sites_fractional": [["Ga", 0.9982, 0.5026, 0.5753], ["Ga", 0.1661, 0.8326, 0.5687], ["Ga", 0.9977, 0.9985, 0.5763], ["Ga", 0.1803, 0.3385, 0.5741], ["Ga", 0.3429, 0.6729, 0.575], ["Ga", 0.3443, 0.1682, 0.5773], ["Ga", 0.4865, 0.4886, 0.5739], ["Ga", 0.6652, 0.8321, 0.5688], ["Ga", 0.5024, 0.0038, 0.5778], ["Ga", 0.6678, 0.3396, 0.5743], ["Ga", 0.828, 0.6611, 0.5782], ["Ga", 0.8321, 0.1656, 0.5759], ["N", 0.1709, 0.667, 0.5629], ["N", 0.3344, 0.9972, 0.5619], ["N", 0.1706, 0.1644, 0.5646], ["N", 0.3315, 0.5062, 0.5599], ["N", 0.5028, 0.8396, 0.5605], ["N", 0.4983, 0.3318, 0.5603], ["N", 0.6591, 0.6597, 0.5631], ["N", 0.8338, 0.9994, 0.5612], ["N", 0.6676, 0.1694, 0.5631], ["N", 0.8337, 0.5045, 0.5611], ["N", 0.9965, 0.8306, 0.5634], ["N", 0.0048, 0.334, 0.5644], ["Ga", 0.1673, 0.665, 0.5215], ["Ga", 0.3356, 0.0016, 0.5215], ["Ga", 0.1681, 0.1662, 0.5227], ["Ga", 0.3333, 0.501, 0.5207], ["Ga", 0.4991, 0.8346, 0.521], ["Ga", 0.4998, 0.3327, 0.5213], ["Ga", 0.6657, 0.6639, 0.5218], ["Ga", 0.8344, 0.0014, 0.5211], ["Ga", 0.6663, 0.1668, 0.5226], ["Ga", 0.8327, 0.5006, 0.5218], ["Ga", 0.9976, 0.8325, 0.5219], ["Ga", 0.0006, 0.3335, 0.5226], ["N", 0.0, 0.5, 0.5088], ["N", 0.1667, 0.8333, 0.5088], ["N", 0.0, 0.0, 0.5088], ["N", 0.1667, 0.3333, 0.5088], ["N", 0.3333, 0.6667, 0.5088], ["N", 0.3333, 0.1667, 0.5088], ["N", 0.5, 0.5, 0.5088], ["N", 0.6667, 0.8333, 0.5088], ["N", 0.5, 0.0, 0.5088], ["N", 0.6667, 0.3333, 0.5088], ["N", 0.8333, 0.6667, 0.5088], ["N", 0.8333, 0.1667, 0.5088], ["Ga", 0.0, 0.5, 0.4687], ["Ga", 0.1667, 0.8333, 0.4687], ["Ga", 0.0, 0.0, 0.4687], ["Ga", 0.1667, 0.3333, 0.4687], ["Ga", 0.3333, 0.6667, 0.4687], ["Ga", 0.3333, 0.1667, 0.4687], ["Ga", 0.5, 0.5, 0.4687], ["Ga", 0.6667, 0.8333, 0.4687], ["Ga", 0.5, 0.0, 0.4687], ["Ga", 0.6667, 0.3333, 0.4687], ["Ga", 0.8333, 0.6667, 0.4687], ["Ga", 0.8333, 0.1667, 0.4687], ["N", 0.1667, 0.6667, 0.4556], ["N", 0.3333, 1.0, 0.4556], ["N", 0.1667, 0.1667, 0.4556], ["N", 0.3333, 0.5, 0.4556], ["N", 0.5, 0.8333, 0.4556], ["N", 0.5, 0.3333, 0.4556], ["N", 0.6667, 0.6667, 0.4556], ["N", 0.8333, 1.0, 0.4556], ["N", 0.6667, 0.1667, 0.4556], ["N", 0.8333, 0.5, 0.4556], ["N", 0.0, 0.8333, 0.4556], ["N", 1.0, 0.3333, 0.4556], ["Ga", 0.1667, 0.6667, 0.4154], ["Ga", 0.3333, 1.0, 0.4154], ["Ga", 0.1667, 0.1667, 0.4154], ["Ga", 0.3333, 0.5, 0.4154], ["Ga", 0.5, 0.8333, 0.4154], ["Ga", 0.5, 0.3333, 0.4154], ["Ga", 0.6667, 0.6667, 0.4154], ["Ga", 0.8333, 1.0, 0.4154], ["Ga", 0.6667, 0.1667, 0.4154], ["Ga", 0.8333, 0.5, 0.4154], ["Ga", 0.0, 0.8333, 0.4154], ["Ga", 1.0, 0.3333, 0.4154], ["N", 0.0, 0.5, 0.4023], ["N", 0.1667, 0.8333, 0.4023], ["N", 0.0, 0.0, 0.4023], ["N", 0.1667, 0.3333, 0.4023], ["N", 0.3333, 0.6667, 0.4023], ["N", 0.3333, 0.1667, 0.4023], ["N", 0.5, 0.5, 0.4023], ["N", 0.6667, 0.8333, 0.4023], ["N", 0.5, 0.0, 0.4023], ["N", 0.6667, 0.3333, 0.4023], ["N", 0.8333, 0.6667, 0.4023], ["N", 0.8333, 0.1667, 0.4023], ["Ga", 0.0, 0.5, 0.3622], ["Ga", 0.1667, 0.8333, 0.3622], ["Ga", 0.0, 0.0, 0.3622], ["Ga", 0.1667, 0.3333, 0.3622], ["Ga", 0.3333, 0.6667, 0.3622], ["Ga", 0.3333, 0.1667, 0.3622], ["Ga", 0.5, 0.5, 0.3622], ["Ga", 0.6667, 0.8333, 0.3622], ["Ga", 0.5, 0.0, 0.3622], ["Ga", 0.6667, 0.3333, 0.3622], ["Ga", 0.8333, 0.6667, 0.3622], ["Ga", 0.8333, 0.1667, 0.3622], ["N", 0.1667, 0.6667, 0.3491], ["N", 0.3333, 1.0, 0.3491], ["N", 0.1667, 0.1667, 0.3491], ["N", 0.3333, 0.5, 0.3491], ["N", 0.5, 0.8333, 0.3491], ["N", 0.5, 0.3333, 0.3491], ["N", 0.6667, 0.6667, 0.3491], ["N", 0.8333, 1.0, 0.3491], ["N", 0.6667, 0.1667, 0.3491], ["N", 0.8333, 0.5, 0.3491], ["N", 0.0, 0.8333, 0.3491], ["N", 1.0, 0.3333, 0.3491], ["H", 0.3333, 1.0, 0.3282], ["H", 0.1667, 0.1667, 0.3282], ["H", 0.3333, 0.5, 0.3282], ["H", 0.5, 0.8333, 0.3282], ["H", 0.6667, 0.6667, 0.3282], ["H", 0.6667, 0.1667, 0.3282], ["H", 0.8333, 0.5, 0.3282], ["H", 0.0, 0.8333, 0.3282], ["H", 1.0, 0.3333, 0.3282], ["Ga", 0.9938, 0.4847, 0.0006], ["Ga", 0.1664, 0.8269, 0.9981], ["Ga", 0.0001, 0.9982, 0.9985], ["Ga", 0.1709, 0.3328, 0.001], ["Ga", 0.3337, 0.664, 0.0002], ["Ga", 0.3362, 0.1642, 0.006], ["Ga", 0.5062, 0.5078, 1.0], ["Ga", 0.6687, 0.8346, 0.0024], ["Ga", 0.5075, 0.9957, 0.9976], ["Ga", 0.6694, 0.335, 0.999], ["Ga", 0.8387, 0.6664, 0.0066], ["Ga", 0.8432, 0.1782, 0.0019], ["N", 0.1617, 0.6586, 0.0118], ["N", 0.3376, 0.9956, 0.0108], ["N", 0.1678, 0.1612, 0.013], ["N", 0.3376, 0.4991, 0.0132], ["N", 0.5003, 0.8311, 0.0138], ["N", 0.5014, 0.3358, 0.0123], ["N", 0.6742, 0.6708, 0.0147], ["N", 0.8364, 0.0047, 0.0126], ["N", 0.666, 0.1666, 0.0123], ["N", 0.8351, 0.4979, 0.014], ["N", 0.0052, 0.8347, 0.0131], ["N", 0.012, 0.3345, 0.0166], ["Ga", 0.1657, 0.6649, 0.0526], ["Ga", 0.3343, 0.9976, 0.0531], ["Ga", 0.1653, 0.1662, 0.0537], ["Ga", 0.3334, 0.4999, 0.0532], ["Ga", 0.4995, 0.8332, 0.0535], ["Ga", 0.5017, 0.3353, 0.0536], ["Ga", 0.6666, 0.6672, 0.0547], ["Ga", 0.8342, 0.0013, 0.0532], ["Ga", 0.666, 0.1661, 0.0527], ["Ga", 0.8339, 0.4983, 0.0543], ["Ga", 0.0024, 0.8353, 0.0537], ["Ga", 0.0016, 0.3337, 0.055], ["N", 0.0, 0.5, 0.0664], ["N", 0.1667, 0.8333, 0.0664], ["N", 0.0, 0.0, 0.0664], ["N", 0.1667, 0.3333, 0.0664], ["N", 0.3333, 0.6667, 0.0664], ["N", 0.3333, 0.1667, 0.0664], ["N", 0.5, 0.5, 0.0664], ["N", 0.6667, 0.8333, 0.0664], ["N", 0.5, 0.0, 0.0664], ["N", 0.6667, 0.3333, 0.0664], ["N", 0.8333, 0.6667, 0.0664], ["N", 0.8333, 0.1667, 0.0664], ["Ga", 0.0, 0.5, 0.1065], ["Ga", 0.1667, 0.8333, 0.1065], ["Ga", 0.0, 0.0, 0.1065], ["Ga", 0.1667, 0.3333, 0.1065], ["Ga", 0.3333, 0.6667, 0.1065], ["Ga", 0.3333, 0.1667, 0.1065], ["Ga", 0.5, 0.5, 0.1065], ["Ga", 0.6667, 0.8333, 0.1065], ["Ga", 0.5, 0.0, 0.1065], ["Ga", 0.6667, 0.3333, 0.1065], ["Ga", 0.8333, 0.6667, 0.1065], ["Ga", 0.8333, 0.1667, 0.1065], ["N", 0.1667, 0.6667, 0.1196], ["N", 0.3333, 1.0, 0.1196], ["N", 0.1667, 0.1667, 0.1196], ["N", 0.3333, 0.5, 0.1196], ["N", 0.5, 0.8333, 0.1196], ["N", 0.5, 0.3333, 0.1196], ["N", 0.6667, 0.6667, 0.1196], ["N", 0.8333, 1.0, 0.1196], ["N", 0.6667, 0.1667, 0.1196], ["N", 0.8333, 0.5, 0.1196], ["N", 0.0, 0.8333, 0.1196], ["N", 1.0, 0.3333, 0.1196], ["Ga", 0.1667, 0.6667, 0.1597], ["Ga", 0.3333, 1.0, 0.1597], ["Ga", 0.1667, 0.1667, 0.1597], ["Ga", 0.3333, 0.5, 0.1597], ["Ga", 0.5, 0.8333, 0.1597], ["Ga", 0.5, 0.3333, 0.1597], ["Ga", 0.6667, 0.6667, 0.1597], ["Ga", 0.8333, 1.0, 0.1597], ["Ga", 0.6667, 0.1667, 0.1597], ["Ga", 0.8333, 0.5, 0.1597], ["Ga", 0.0, 0.8333, 0.1597], ["Ga", 1.0, 0.3333, 0.1597], ["N", 0.0, 0.5, 0.1728], ["N", 0.1667, 0.8333, 0.1728], ["N", 0.0, 0.0, 0.1728], ["N", 0.1667, 0.3333, 0.1728], ["N", 0.3333, 0.6667, 0.1728], ["N", 0.3333, 0.1667, 0.1728], ["N", 0.5, 0.5, 0.1728], ["N", 0.6667, 0.8333, 0.1728], ["N", 0.5, 0.0, 0.1728], ["N", 0.6667, 0.3333, 0.1728], ["N", 0.8333, 0.6667, 0.1728], ["N", 0.8333, 0.1667, 0.1728], ["Ga", 0.0, 0.5, 0.213], ["Ga", 0.1667, 0.8333, 0.213], ["Ga", 0.0, 0.0, 0.213], ["Ga", 0.1667, 0.3333, 0.213], ["Ga", 0.3333, 0.6667, 0.213], ["Ga", 0.3333, 0.1667, 0.213], ["Ga", 0.5, 0.5, 0.213], ["Ga", 0.6667, 0.8333, 0.213], ["Ga", 0.5, 0.0, 0.213], ["Ga", 0.6667, 0.3333, 0.213], ["Ga", 0.8333, 0.6667, 0.213], ["Ga", 0.8333, 0.1667, 0.213], ["N", 0.1667, 0.6667, 0.2261], ["N", 0.3333, 1.0, 0.2261], ["N", 0.1667, 0.1667, 0.2261], ["N", 0.3333, 0.5, 0.2261], ["N", 0.5, 0.8333, 0.2261], ["N", 0.5, 0.3333, 0.2261], ["N", 0.6667, 0.6667, 0.2261], ["N", 0.8333, 1.0, 0.2261], ["N", 0.6667, 0.1667, 0.2261], ["N", 0.8333, 0.5, 0.2261], ["N", 0.0, 0.8333, 0.2261], ["N", 1.0, 0.3333, 0.2261], ["H", 0.3333, 1.0, 0.247], ["H", 0.1667, 0.1667, 0.247], ["H", 0.3333, 0.5, 0.247], ["H", 0.5, 0.8333, 0.247], ["H", 0.6667, 0.6667, 0.247], ["H", 0.6667, 0.1667, 0.247], ["H", 0.8333, 0.5, 0.247], ["H", 0.0, 0.8333, 0.247], ["H", 1.0, 0.3333, 0.247], ["O", 0.7386, 0.5067, 0.915], ["O", 0.6886, 0.8564, 0.6268], ["O", 0.5313, 0.5006, 0.9015], ["O", 0.9584, 0.9525, 0.9629], ["Si", 0.2682, 0.7705, 0.7362], ["B", 0.1891, 0.2631, 0.9439], ["B", 0.6549, 0.5649, 0.9143], ["Si", 0.8551, 0.0254, 0.628], ["O", 0.5797, 0.0518, 0.7711], ["O", 0.6057, 0.1999, 0.6512], ["O", 0.0792, 0.3753, 0.7405], ["Si", 0.6346, 0.7799, 0.7666], ["Si", 0.5078, 0.8274, 0.6278], ["O", 0.8843, 0.852, 0.7084], ["O", 0.2813, 0.1499, 0.85], ["O", 0.0814, 0.4366, 0.6313], ["Si", 0.0264, 0.9855, 0.721], ["B", 0.7423, 0.8032, 0.8032], ["O", 0.3167, 0.3559, 0.9333], ["O", 0.3582, 0.6755, 0.9639], ["O", 0.6631, 0.8288, 0.9626], ["O", 0.2812, 0.465, 0.7789], ["O", 0.3666, 0.7641, 0.7118], ["O", 0.3793, 0.7841, 0.8422], ["O", 0.5532, 0.5755, 0.9653], ["Si", 0.1421, 0.1367, 0.8354], ["O", 0.5531, 0.5875, 0.636], ["O", 0.8849, 0.3256, 0.9747], ["O", 0.2019, 0.9638, 0.8816], ["O", 0.6649, 0.9006, 0.7453], ["B", 0.3018, 0.6324, 0.9389], ["O", 0.9497, 0.7802, 0.8659], ["O", 0.7707, 0.4026, 0.7887], ["O", 0.6291, 0.4848, 0.8294], ["O", 0.004, 0.0386, 0.8535], ["O", 0.8732, 0.4142, 0.6519], ["O", 0.9623, 0.5352, 0.6099], ["O", 0.9085, 0.0721, 0.6589], ["O", 0.4609, 0.3244, 0.6479], ["Si", 0.0861, 0.694, 0.9391], ["O", 0.4647, 0.8052, 0.6596], ["O", 0.2917, 0.205, 0.7654], ["B", 0.8792, 0.7861, 0.6843], ["O", 0.4994, 0.4909, 0.7921], ["O", 0.7707, 0.7512, 0.6664], ["O", 0.1503, 0.9952, 0.7009], ["O", 0.2128, 0.5469, 0.8488], ["Si", 0.7466, 0.2876, 0.669], ["O", 0.8052, 0.116, 0.9534], ["O", 0.2781, 0.406, 0.8819], ["O", 0.9035, 0.9718, 0.9167], ["O", 0.3768, 0.6086, 0.9193], ["Si", 0.2729, 0.4402, 0.8494], ["O", 0.0292, 0.1691, 0.7723], ["O", 0.0503, 0.742, 0.9109], ["O", 0.167, 0.2944, 0.8345], ["B", 0.5154, 0.4913, 0.8195], ["O", 0.2928, 0.423, 0.654], ["O", 0.8017, 0.1859, 0.6795], ["O", 0.1367, 0.768, 0.7207], ["O", 0.1207, 0.0583, 0.8064], ["O", 0.8212, 0.1721, 0.7459], ["Si", 0.8974, 0.3892, 0.8048], ["O", 0.1224, 0.1322, 0.9334], ["O", 0.6246, 0.8166, 0.7999], ["O", 0.5252, 0.9635, 0.6132], ["Si", 0.5303, 0.252, 0.6295], ["B", 0.2507, 0.6849, 0.8513], ["B", 0.4215, 0.528, 0.7759], ["O", 0.6699, 0.3845, 0.9636], ["B", 0.993, 0.0188, 0.9383], ["O", 0.2132, 0.5887, 0.6743], ["O", 0.8253, 0.1361, 0.6128], ["O", 0.1613, 0.8175, 0.9613], ["B", 0.6317, 0.6927, 0.9514], ["Si", 0.1594, 0.4391, 0.6601], ["O", 0.7161, 0.3621, 0.6948], ["Si", 0.659, 0.0471, 0.7424], ["Si", 0.0914, 0.7981, 0.8795], ["O", 0.3623, 0.3919, 0.604], ["O", 0.6687, 0.9311, 0.9143], ["O", 0.6505, 0.3702, 0.6101], ["O", 0.6198, 0.0293, 0.8333], ["O", 0.5398, 0.9815, 0.9606], ["O", 0.9354, 0.5741, 0.9535], ["O", 0.4062, 0.6882, 0.6105], ["Si", 0.3287, 0.7525, 0.6796], ["B", 0.9219, 0.1886, 0.6726], ["O", 0.7673, 0.8675, 0.8774], ["O", 0.173, 0.6149, 0.9324], ["Si", 0.1549, 0.4812, 0.7658], ["B", 0.6937, 0.1669, 0.8256], ["Si", 0.1355, 0.8454, 0.6925], ["O", 0.808, 0.6974, 0.6137], ["O", 0.4302, 0.5058, 0.8378], ["B", 0.8377, 0.255, 0.9504], ["O", 0.7723, 0.7688, 0.7775], ["B", 0.2956, 0.0461, 0.8617], ["B", 0.7806, 0.9207, 0.9027], ["O", 0.3909, 0.9489, 0.8024], ["O", 0.2112, 0.638, 0.756], ["Si", 0.4163, 0.432, 0.6361], ["O", 0.0597, 0.9685, 0.7528], ["O", 0.9641, 0.9923, 0.613], ["O", 0.0457, 0.4487, 0.7909], ["O", 0.8133, 0.318, 0.9291], ["Si", 0.4501, 0.9474, 0.8327], ["O", 0.6306, 0.2468, 0.8301], ["O", 0.1322, 0.3, 0.9649], ["O", 0.8112, 0.8146, 0.8266], ["Si", 0.9802, 0.2071, 0.7439], ["Si", 0.7878, 0.4467, 0.94], ["Si", 0.7152, 0.4108, 0.8201], ["O", 0.8778, 0.4722, 0.8319], ["B", 0.9688, 0.461, 0.6312], ["Si", 0.8847, 0.8761, 0.8555], ["O", 0.2556, 0.8469, 0.673], ["Si", 0.3741, 0.4683, 0.9084], ["O", 0.6971, 0.692, 0.9281], ["O", 0.348, 0.9062, 0.7552], ["O", 0.9832, 0.7585, 0.6772], ["Si", 0.1342, 0.1031, 0.774], ["Si", 0.6608, 0.9656, 0.9459], ["O", 0.0485, 0.3048, 0.6773], ["O", 0.5847, 0.0596, 0.7159], ["B", 0.4402, 0.9707, 0.776], ["O", 0.5895, 0.4923, 0.7066], ["O", 0.0041, 0.1206, 0.7192], ["O", 0.4093, 0.1345, 0.6097], ["O", 0.1576, 0.7166, 0.8636], ["O", 0.3984, 0.0207, 0.8548], ["O", 0.827, 0.225, 0.815], ["B", 0.6471, 0.4265, 0.7005], ["O", 0.4923, 0.6385, 0.7583], ["Si", 0.7122, 0.7109, 0.636]]}, "structure_after_r2scan": {"lattice_angstrom": [[9.567, 5.524, 0.0], [-9.567, 5.524, 0.0], [0.0, 0.0, 48.781]], "sites_fractional": [["Ga", 0.9983, 0.5026, 0.5753], ["Ga", 0.1659, 0.8339, 0.5695], ["Ga", 0.9966, 0.9998, 0.5764], ["Ga", 0.1818, 0.3397, 0.5756], ["Ga", 0.342, 0.6741, 0.5749], ["Ga", 0.3435, 0.1694, 0.5778], ["Ga", 0.4858, 0.4902, 0.5743], ["Ga", 0.6652, 0.8331, 0.5704], ["Ga", 0.5028, 0.0044, 0.5773], ["Ga", 0.6674, 0.3403, 0.5747], ["Ga", 0.8279, 0.6628, 0.5783], ["Ga", 0.8321, 0.1665, 0.5761], ["N", 0.1702, 0.6681, 0.5627], ["N", 0.3346, 0.9988, 0.5621], ["N", 0.1702, 0.1652, 0.5644], ["N", 0.3316, 0.5073, 0.56], ["N", 0.5034, 0.8403, 0.5605], ["N", 0.4979, 0.3334, 0.5606], ["N", 0.6586, 0.6608, 0.5631], ["N", 0.8325, 0.0, 0.5612], ["N", 0.6678, 0.171, 0.563], ["N", 0.8336, 0.5055, 0.5613], ["N", 0.9966, 0.8322, 0.5633], ["N", 0.0057, 0.3346, 0.5644], ["Ga", 0.1673, 0.6654, 0.5217], ["Ga", 0.3355, 0.0017, 0.5218], ["Ga", 0.1681, 0.1666, 0.5231], ["Ga", 0.3331, 0.5009, 0.521], ["Ga", 0.4998, 0.8346, 0.5212], ["Ga", 0.4997, 0.333, 0.5216], ["Ga", 0.6654, 0.6644, 0.5221], ["Ga", 0.8338, 0.001, 0.5214], ["Ga", 0.6665, 0.1672, 0.5227], ["Ga", 0.8326, 0.5007, 0.522], ["Ga", 0.9976, 0.8328, 0.5221], ["Ga", 0.0011, 0.3334, 0.523], ["N", 0.0, 0.5, 0.5088], ["N", 0.1667, 0.8333, 0.5088], ["N", 0.0, 0.0, 0.5088], ["N", 0.1667, 0.3333, 0.5088], ["N", 0.3333, 0.6667, 0.5088], ["N", 0.3333, 0.1667, 0.5088], ["N", 0.5, 0.5, 0.5088], ["N", 0.6667, 0.8333, 0.5088], ["N", 0.5, 0.0, 0.5088], ["N", 0.6667, 0.3333, 0.5088], ["N", 0.8333, 0.6667, 0.5088], ["N", 0.8333, 0.1667, 0.5088], ["Ga", 0.0, 0.5, 0.4687], ["Ga", 0.1667, 0.8333, 0.4687], ["Ga", 0.0, 0.0, 0.4687], ["Ga", 0.1667, 0.3333, 0.4687], ["Ga", 0.3333, 0.6667, 0.4687], ["Ga", 0.3333, 0.1667, 0.4687], ["Ga", 0.5, 0.5, 0.4687], ["Ga", 0.6667, 0.8333, 0.4687], ["Ga", 0.5, 0.0, 0.4687], ["Ga", 0.6667, 0.3333, 0.4687], ["Ga", 0.8333, 0.6667, 0.4687], ["Ga", 0.8333, 0.1667, 0.4687], ["N", 0.1667, 0.6667, 0.4556], ["N", 0.3333, 1.0, 0.4556], ["N", 0.1667, 0.1667, 0.4556], ["N", 0.3333, 0.5, 0.4556], ["N", 0.5, 0.8333, 0.4556], ["N", 0.5, 0.3333, 0.4556], ["N", 0.6667, 0.6667, 0.4556], ["N", 0.8333, 1.0, 0.4556], ["N", 0.6667, 0.1667, 0.4556], ["N", 0.8333, 0.5, 0.4556], ["N", 0.0, 0.8333, 0.4556], ["N", 1.0, 0.3333, 0.4556], ["Ga", 0.1667, 0.6667, 0.4154], ["Ga", 0.3333, 1.0, 0.4154], ["Ga", 0.1667, 0.1667, 0.4154], ["Ga", 0.3333, 0.5, 0.4154], ["Ga", 0.5, 0.8333, 0.4154], ["Ga", 0.5, 0.3333, 0.4154], ["Ga", 0.6667, 0.6667, 0.4154], ["Ga", 0.8333, 1.0, 0.4154], ["Ga", 0.6667, 0.1667, 0.4154], ["Ga", 0.8333, 0.5, 0.4154], ["Ga", 0.0, 0.8333, 0.4154], ["Ga", 1.0, 0.3333, 0.4154], ["N", 0.0, 0.5, 0.4023], ["N", 0.1667, 0.8333, 0.4023], ["N", 0.0, 0.0, 0.4023], ["N", 0.1667, 0.3333, 0.4023], ["N", 0.3333, 0.6667, 0.4023], ["N", 0.3333, 0.1667, 0.4023], ["N", 0.5, 0.5, 0.4023], ["N", 0.6667, 0.8333, 0.4023], ["N", 0.5, 0.0, 0.4023], ["N", 0.6667, 0.3333, 0.4023], ["N", 0.8333, 0.6667, 0.4023], ["N", 0.8333, 0.1667, 0.4023], ["Ga", 0.0, 0.5, 0.3622], ["Ga", 0.1667, 0.8333, 0.3622], ["Ga", 0.0, 0.0, 0.3622], ["Ga", 0.1667, 0.3333, 0.3622], ["Ga", 0.3333, 0.6667, 0.3622], ["Ga", 0.3333, 0.1667, 0.3622], ["Ga", 0.5, 0.5, 0.3622], ["Ga", 0.6667, 0.8333, 0.3622], ["Ga", 0.5, 0.0, 0.3622], ["Ga", 0.6667, 0.3333, 0.3622], ["Ga", 0.8333, 0.6667, 0.3622], ["Ga", 0.8333, 0.1667, 0.3622], ["N", 0.1667, 0.6667, 0.3491], ["N", 0.3333, 1.0, 0.3491], ["N", 0.1667, 0.1667, 0.3491], ["N", 0.3333, 0.5, 0.3491], ["N", 0.5, 0.8333, 0.3491], ["N", 0.5, 0.3333, 0.3491], ["N", 0.6667, 0.6667, 0.3491], ["N", 0.8333, 1.0, 0.3491], ["N", 0.6667, 0.1667, 0.3491], ["N", 0.8333, 0.5, 0.3491], ["N", 0.0, 0.8333, 0.3491], ["N", 1.0, 0.3333, 0.3491], ["H", 0.3333, 1.0, 0.3282], ["H", 0.1667, 0.1667, 0.3282], ["H", 0.3333, 0.5, 0.3282], ["H", 0.5, 0.8333, 0.3282], ["H", 0.6667, 0.6667, 0.3282], ["H", 0.6667, 0.1667, 0.3282], ["H", 0.8333, 0.5, 0.3282], ["H", 0.0, 0.8333, 0.3282], ["H", 1.0, 0.3333, 0.3282], ["Ga", 0.9918, 0.4844, 0.0008], ["Ga", 0.1628, 0.8265, 0.9973], ["Ga", 0.998, 0.9988, 0.9976], ["Ga", 0.1679, 0.3313, 0.0009], ["Ga", 0.3312, 0.6636, 0.9992], ["Ga", 0.3346, 0.1646, 0.0049], ["Ga", 0.5043, 0.5075, 0.9997], ["Ga", 0.6672, 0.8348, 0.0015], ["Ga", 0.5041, 0.9955, 0.9976], ["Ga", 0.6657, 0.3344, 0.9993], ["Ga", 0.8383, 0.6662, 0.0044], ["Ga", 0.8416, 0.1793, 0.0005], ["N", 0.1599, 0.6591, 0.0116], ["N", 0.3346, 0.9947, 0.0107], ["N", 0.1658, 0.1604, 0.013], ["N", 0.3349, 0.4989, 0.0128], ["N", 0.4983, 0.83, 0.0134], ["N", 0.4989, 0.3363, 0.0129], ["N", 0.6739, 0.6714, 0.014], ["N", 0.8343, 0.0053, 0.012], ["N", 0.6648, 0.1664, 0.0122], ["N", 0.833, 0.4977, 0.0138], ["N", 0.0028, 0.8352, 0.0127], ["N", 0.0087, 0.3334, 0.0165], ["Ga", 0.1656, 0.6652, 0.0524], ["Ga", 0.3338, 0.9974, 0.0528], ["Ga", 0.165, 0.1659, 0.0535], ["Ga", 0.333, 0.4999, 0.0529], ["Ga", 0.4992, 0.8329, 0.0531], ["Ga", 0.501, 0.3351, 0.0535], ["Ga", 0.6671, 0.6675, 0.0541], ["Ga", 0.834, 0.0015, 0.0527], ["Ga", 0.6662, 0.1662, 0.0526], ["Ga", 0.8336, 0.4989, 0.054], ["Ga", 0.0016, 0.8349, 0.0531], ["Ga", 0.0011, 0.3334, 0.0548], ["N", 0.0, 0.5, 0.0664], ["N", 0.1667, 0.8333, 0.0664], ["N", 0.0, 0.0, 0.0664], ["N", 0.1667, 0.3333, 0.0664], ["N", 0.3333, 0.6667, 0.0664], ["N", 0.3333, 0.1667, 0.0664], ["N", 0.5, 0.5, 0.0664], ["N", 0.6667, 0.8333, 0.0664], ["N", 0.5, 0.0, 0.0664], ["N", 0.6667, 0.3333, 0.0664], ["N", 0.8333, 0.6667, 0.0664], ["N", 0.8333, 0.1667, 0.0664], ["Ga", 0.0, 0.5, 0.1065], ["Ga", 0.1667, 0.8333, 0.1065], ["Ga", 0.0, 0.0, 0.1065], ["Ga", 0.1667, 0.3333, 0.1065], ["Ga", 0.3333, 0.6667, 0.1065], ["Ga", 0.3333, 0.1667, 0.1065], ["Ga", 0.5, 0.5, 0.1065], ["Ga", 0.6667, 0.8333, 0.1065], ["Ga", 0.5, 0.0, 0.1065], ["Ga", 0.6667, 0.3333, 0.1065], ["Ga", 0.8333, 0.6667, 0.1065], ["Ga", 0.8333, 0.1667, 0.1065], ["N", 0.1667, 0.6667, 0.1196], ["N", 0.3333, 1.0, 0.1196], ["N", 0.1667, 0.1667, 0.1196], ["N", 0.3333, 0.5, 0.1196], ["N", 0.5, 0.8333, 0.1196], ["N", 0.5, 0.3333, 0.1196], ["N", 0.6667, 0.6667, 0.1196], ["N", 0.8333, 1.0, 0.1196], ["N", 0.6667, 0.1667, 0.1196], ["N", 0.8333, 0.5, 0.1196], ["N", 0.0, 0.8333, 0.1196], ["N", 1.0, 0.3333, 0.1196], ["Ga", 0.1667, 0.6667, 0.1597], ["Ga", 0.3333, 1.0, 0.1597], ["Ga", 0.1667, 0.1667, 0.1597], ["Ga", 0.3333, 0.5, 0.1597], ["Ga", 0.5, 0.8333, 0.1597], ["Ga", 0.5, 0.3333, 0.1597], ["Ga", 0.6667, 0.6667, 0.1597], ["Ga", 0.8333, 1.0, 0.1597], ["Ga", 0.6667, 0.1667, 0.1597], ["Ga", 0.8333, 0.5, 0.1597], ["Ga", 0.0, 0.8333, 0.1597], ["Ga", 1.0, 0.3333, 0.1597], ["N", 0.0, 0.5, 0.1728], ["N", 0.1667, 0.8333, 0.1728], ["N", 0.0, 0.0, 0.1728], ["N", 0.1667, 0.3333, 0.1728], ["N", 0.3333, 0.6667, 0.1728], ["N", 0.3333, 0.1667, 0.1728], ["N", 0.5, 0.5, 0.1728], ["N", 0.6667, 0.8333, 0.1728], ["N", 0.5, 0.0, 0.1728], ["N", 0.6667, 0.3333, 0.1728], ["N", 0.8333, 0.6667, 0.1728], ["N", 0.8333, 0.1667, 0.1728], ["Ga", 0.0, 0.5, 0.213], ["Ga", 0.1667, 0.8333, 0.213], ["Ga", 0.0, 0.0, 0.213], ["Ga", 0.1667, 0.3333, 0.213], ["Ga", 0.3333, 0.6667, 0.213], ["Ga", 0.3333, 0.1667, 0.213], ["Ga", 0.5, 0.5, 0.213], ["Ga", 0.6667, 0.8333, 0.213], ["Ga", 0.5, 0.0, 0.213], ["Ga", 0.6667, 0.3333, 0.213], ["Ga", 0.8333, 0.6667, 0.213], ["Ga", 0.8333, 0.1667, 0.213], ["N", 0.1667, 0.6667, 0.2261], ["N", 0.3333, 1.0, 0.2261], ["N", 0.1667, 0.1667, 0.2261], ["N", 0.3333, 0.5, 0.2261], ["N", 0.5, 0.8333, 0.2261], ["N", 0.5, 0.3333, 0.2261], ["N", 0.6667, 0.6667, 0.2261], ["N", 0.8333, 1.0, 0.2261], ["N", 0.6667, 0.1667, 0.2261], ["N", 0.8333, 0.5, 0.2261], ["N", 0.0, 0.8333, 0.2261], ["N", 1.0, 0.3333, 0.2261], ["H", 0.3333, 1.0, 0.247], ["H", 0.1667, 0.1667, 0.247], ["H", 0.3333, 0.5, 0.247], ["H", 0.5, 0.8333, 0.247], ["H", 0.6667, 0.6667, 0.247], ["H", 0.6667, 0.1667, 0.247], ["H", 0.8333, 0.5, 0.247], ["H", 0.0, 0.8333, 0.247], ["H", 1.0, 0.3333, 0.247], ["O", 0.7019, 0.4938, 0.9149], ["O", 0.6816, 0.8594, 0.6259], ["O", 0.5011, 0.4978, 0.9], ["O", 0.9539, 0.9512, 0.9621], ["Si", 0.2513, 0.7749, 0.7366], ["B", 0.1663, 0.2568, 0.9428], ["B", 0.6235, 0.5578, 0.9133], ["Si", 0.8515, 0.0283, 0.6285], ["O", 0.5609, 0.0715, 0.7704], ["O", 0.6059, 0.206, 0.6525], ["O", 0.0644, 0.3749, 0.7398], ["Si", 0.6118, 0.7944, 0.7657], ["Si", 0.4988, 0.8317, 0.6283], ["O", 0.8537, 0.8435, 0.7099], ["O", 0.2547, 0.1423, 0.8486], ["O", 0.0803, 0.4297, 0.6311], ["Si", 0.9962, 0.9803, 0.7198], ["B", 0.719, 0.8108, 0.802], ["O", 0.2907, 0.3568, 0.9324], ["O", 0.3441, 0.6739, 0.9628], ["O", 0.6537, 0.8306, 0.9617], ["O", 0.2649, 0.473, 0.779], ["O", 0.3485, 0.7709, 0.7115], ["O", 0.3563, 0.7837, 0.8414], ["O", 0.5413, 0.5768, 0.9651], ["Si", 0.1165, 0.1306, 0.8339], ["O", 0.5509, 0.5875, 0.6301], ["O", 0.8842, 0.3309, 0.9738], ["O", 0.175, 0.9566, 0.8805], ["O", 0.6338, 0.9127, 0.7446], ["B", 0.2745, 0.6252, 0.939], ["O", 0.9233, 0.7723, 0.8648], ["O", 0.7477, 0.3991, 0.7887], ["O", 0.6057, 0.4808, 0.8287], ["O", 0.9786, 0.0309, 0.8521], ["O", 0.872, 0.4095, 0.6515], ["O", 0.9642, 0.5328, 0.61], ["O", 0.9049, 0.0724, 0.6591], ["O", 0.4631, 0.3339, 0.6478], ["Si", 0.0606, 0.6895, 0.939], ["O", 0.4475, 0.8114, 0.6594], ["O", 0.2663, 0.2177, 0.7638], ["B", 0.8307, 0.7441, 0.6896], ["O", 0.4868, 0.5057, 0.7916], ["O", 0.7547, 0.7523, 0.6657], ["O", 0.1145, 0.9862, 0.6981], ["O", 0.1903, 0.5442, 0.8464], ["Si", 0.749, 0.2865, 0.6698], ["O", 0.7913, 0.1185, 0.9529], ["O", 0.2473, 0.3996, 0.8806], ["O", 0.877, 0.9571, 0.917], ["O", 0.3407, 0.6026, 0.9175], ["Si", 0.2461, 0.4343, 0.848], ["O", 0.9987, 0.1624, 0.7712], ["O", 0.0319, 0.7342, 0.9098], ["O", 0.1404, 0.2882, 0.8332], ["B", 0.4943, 0.4912, 0.8189], ["O", 0.3005, 0.4384, 0.6547], ["O", 0.8049, 0.1886, 0.6811], ["O", 0.1205, 0.7743, 0.7217], ["O", 0.0968, 0.0565, 0.8047], ["O", 0.8017, 0.1841, 0.7446], ["Si", 0.8759, 0.3875, 0.8046], ["O", 0.0969, 0.1317, 0.93], ["O", 0.6, 0.8236, 0.7992], ["O", 0.5217, 0.9684, 0.6129], ["Si", 0.531, 0.2568, 0.6303], ["B", 0.2273, 0.6819, 0.8497], ["B", 0.4054, 0.5388, 0.7756], ["O", 0.6501, 0.3753, 0.964], ["B", 0.9749, 0.0132, 0.937], ["O", 0.2021, 0.59, 0.6737], ["O", 0.8219, 0.1387, 0.6129], ["O", 0.1412, 0.8148, 0.9606], ["B", 0.6168, 0.6928, 0.9506], ["Si", 0.1586, 0.441, 0.6606], ["O", 0.7318, 0.3786, 0.6953], ["Si", 0.6365, 0.0644, 0.7413], ["Si", 0.0662, 0.791, 0.8782], ["O", 0.3487, 0.3851, 0.6038], ["O", 0.6502, 0.9317, 0.9135], ["O", 0.6513, 0.3716, 0.6104], ["O", 0.6003, 0.0282, 0.8341], ["O", 0.5274, 0.9814, 0.9605], ["O", 0.9045, 0.579, 0.9528], ["O", 0.3983, 0.6932, 0.6106], ["Si", 0.3092, 0.7562, 0.6796], ["B", 0.9243, 0.1869, 0.6745], ["O", 0.744, 0.8612, 0.8767], ["O", 0.1392, 0.5991, 0.9358], ["Si", 0.1356, 0.4814, 0.7654], ["B", 0.6749, 0.1662, 0.8265], ["Si", 0.1038, 0.8356, 0.6927], ["O", 0.81, 0.7072, 0.6131], ["O", 0.4042, 0.4972, 0.8372], ["B", 0.827, 0.2594, 0.9499], ["O", 0.7535, 0.7887, 0.7756], ["B", 0.2711, 0.0415, 0.8612], ["B", 0.7583, 0.9141, 0.9021], ["O", 0.3758, 0.9571, 0.8027], ["O", 0.1904, 0.6372, 0.7551], ["Si", 0.413, 0.4355, 0.6353], ["O", 0.0438, 0.9742, 0.7509], ["O", 0.9604, 0.9977, 0.6127], ["O", 0.0217, 0.4459, 0.7896], ["O", 0.7964, 0.3203, 0.9291], ["Si", 0.4306, 0.949, 0.833], ["O", 0.6115, 0.246, 0.8308], ["O", 0.1125, 0.2815, 0.966], ["O", 0.7826, 0.8093, 0.8255], ["Si", 0.9562, 0.2071, 0.7431], ["Si", 0.7622, 0.4436, 0.9396], ["Si", 0.6943, 0.4088, 0.8201], ["O", 0.8581, 0.4729, 0.8314], ["B", 0.969, 0.4566, 0.6311], ["Si", 0.859, 0.869, 0.8543], ["O", 0.2237, 0.8376, 0.6723], ["Si", 0.3438, 0.4646, 0.9068], ["O", 0.6703, 0.688, 0.9261], ["O", 0.3332, 0.9081, 0.7557], ["O", 0.9482, 0.7308, 0.6809], ["Si", 0.1128, 0.1069, 0.7726], ["Si", 0.6476, 0.9666, 0.9452], ["O", 0.0528, 0.3042, 0.6774], ["O", 0.5714, 0.0822, 0.7141], ["B", 0.4248, 0.9813, 0.7763], ["O", 0.72, 0.5956, 0.7029], ["O", 0.9728, 0.1168, 0.7177], ["O", 0.4087, 0.141, 0.6105], ["O", 0.1309, 0.7106, 0.8616], ["O", 0.3785, 0.0208, 0.8554], ["O", 0.8075, 0.2244, 0.8155], ["B", 0.7312, 0.4909, 0.6993], ["O", 0.4738, 0.6474, 0.7573], ["Si", 0.7085, 0.7143, 0.6353]]}, "definitions": "The barrier for holes is the channel's valence edge less the insulator's, and that for electrons is the insulator's conduction edge less the channel's. By our own rule, the glass's valence edge passes over one filled level for every 20 anions, which in oxides usually puts it 0.2 to 0.7 eV under the highest, and with nitrogen can put it further. Its conduction edge passes over up to as many empty levels that are spread over fewer than ten atoms.", "run_times": ["r²SCAN and HSE06 on the channel's crystal (4 atoms): 11 s on 16 vCPUs (Intel Xeon).", "melt, quench and vibrations of the glass with PET-MAD, 6 runs (126 atoms): 2,717 to 3,313 s each on 4 vCPUs (AMD EPYC).", "r²SCAN relaxation of the glass in the DFT code, 6 runs (126 atoms): 132 to 753 s each on 16 vCPUs (AMD EPYC, Intel Xeon).", "levels of the glass in the DFT code, once with HSE06 and twice with dielectric-dependent PBE0, 6 runs (126 atoms): 256 to 640 s each on 16 vCPUs (AMD EPYC, Intel Xeon).", "melt and quench of the insulator on the channel with PET-MAD, 10 runs (303 atoms): 799 to 2,002 s each on 16 vCPUs (AMD EPYC, Intel Xeon).", "r²SCAN relaxation of the stack in the DFT code, 10 runs (393 atoms): 283 to 807 s each on 16 vCPUs (AMD EPYC)."]}